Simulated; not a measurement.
{"material": "amorphous SiO₂/largely crystalline HfO₂ with an oxide layer of 50% Ta and 50% Zr, at 10.9×10¹⁴ cations/cm²", "family": "thinner and thicker dipole layers between amorphous silica and largely crystalline hafnia", "design": {"dopant": "Ta", "codopant": "Zr", "share": 50, "cations": 12}, "added_cations_1e14_per_cm2": {"Ta": 5.44, "Zr": 5.44}, "method": "Learned potentials made this structure. NEP89 quenched the two films, and PET-MAD relaxed them, and then, with every mass set to 25 u, melted the middle of the stack at 5000 K, held it at 3200 K for 4.5 ps, cooled it to 1400 K in 9 ps and then to 100 K, and relaxed it. r²SCAN at 500 eV (PAW, Γ point, dipole correction) then relaxed it for up to 12 steps, towards 0.12 eV/Å. Atoms tagged 0 stayed where the potentials put them, and those tagged 2 moved as one body. The undoped stacks' and crystalline oxides' values were calculated beforehand in the DFT code, with the same PAW files. A threshold shift is the vacuum step of a blank, which is the same stack with a layer of HfO₂, less this stack's. The blank's layer has as many cations as this one. What HSE06 adds to the blank is taken from a blank with eight. No cell was tested for whether bonds still join the silica to the hafnia.", "check_against_measurements": "At this dose the method failed its check. With La, Al and Y, mean shifts from the blank were 0.37 V off, where predicting no shift gives 0.29, though the three came out in the measured order. From the stack with no layer, which wasn't the check's zero, they were 0.20 V off. The measured values were interpolated or scaled from other doses, and the other elements and quantities are unchecked at this one. Measured with Ta alone, in other stacks: about +0.1 V from a cap of unknown dose (Sato et al., VLSI Symposium 2008). No measured shift was compared for Zr.", "limits": "There is no silicon channel, gate metal or fixed charge, and the layer was put at the interface by hand. The potentials have no explicit long-range electrostatics. PET-MAD's energies favour large dipoles more than r²SCAN's do, so it probably exaggerates differences between layers. The slab's free faces can set its gap. The melt's height is fixed by an assumed volume for each oxide, which the added thickness mostly repeats.", "note": "This is one small glass. Its step scatters from glass to glass by 0.6 to 1.2 V, depending on the layer, so only the mean of many is a prediction. A state's shares are as the DFT code divides it among the atoms, and another division would give other shares.", "zero_of_the_shifts": "The blank only adds HfO₂ to HfO₂, which should shift nothing, yet its vacuum step lies 0.41 ± 0.05 V from that of the stack with no layer, for an unknown cause. So the zero of these shifts is unsure by about that much, and those from the blank were mostly more negative than the measured ones. This layer's mean shift is negative from the blank and positive from the stack with no layer, so the calculation doesn't show which way it moves a threshold.", "threshold_shift_of_all_cells_V": {"mean": -0.177, "standard_error": 0.065, "cells": 128, "mean_from_the_stack_with_no_layer": 0.232}, "r2SCAN": {"vacuum_step_hafnia_less_silica_eV": -0.055, "slab_gap_eV": 2.945, "highest_filled_state_shares": {"Si": 0.0, "O": 0.95, "Hf": 0.05, "Ta": 0.0, "Zr": 0.0}, "lowest_empty_state_shares": {"Si": 0.01, "O": 0.35, "Hf": 0.01, "Ta": 0.44, "Zr": 0.19}, "threshold_shift_V": -2.09, "largest_force_left_eV_per_angstrom": 0.081, "dopants": {"Ta": {"effective_coordination_number": 4.85, "oxygen_bond_angstrom": 1.926, "share_of_its_oxygens_on_Si": 0.12, "share_of_its_oxygens_on_Hf": 0.42}, "Zr": {"effective_coordination_number": 5.03, "oxygen_bond_angstrom": 2.06, "share_of_its_oxygens_on_Si": 0.35, "share_of_its_oxygens_on_Hf": 0.17}}, "Si_O_Si_bridges": 43, "oxygens_on_one_Si": 10, "O_O_bonds": 0}, "structure_from_the_learned_potentials": {"cell_angstrom": [10.5, 10.5, 31.0], "elements": "Si O O Si O O Si O O O O O O O O O O O Si Si O Si O O O O Si Si O O Si O O Si Si O Si O Si Si O O O O Si Si O O O O O O O Si Si O O O Si Si Si O O Si O O O Si O O O Si O Hf Hf O Hf O O O Hf O O Hf O O O O O O Hf Hf Hf O O O O Hf O Hf Hf O O Hf Hf O O Hf O Hf Hf O Hf O Hf O Hf O O O O O Hf O O Hf O O O Hf O O O O O O O O O O O Hf O Hf O O Ta O Ta O O O O O O O Zr O O O O O Zr O Ta Ta O O O O Ta O Zr O O O Zr Zr O O Zr O Ta", "tags": "110110010111001001101111011001000100010100000111100100100011011010001010111222122112212221121211222211121221122221121111221122121121211221221112111111111111111111111111111111111111111", "positions_angstrom": [[6.215, 9.098, 11.842], [4.373, 5.36, 12.264], [6.627, 9.704, 5.468], [9.355, 2.009, 12.173], [8.08, 6.343, 13.98], [6.718, 4.893, 7.662], [4.509, 2.993, 8.375], [5.869, 2.961, 9.255], [7.6, 8.615, 7.759], [2.801, 0.212, 12.413], [6.405, 6.414, 11.219], [9.195, 9.31, 9.912], [5.556, 5.339, 5.324], [1.045, 4.351, 5.985], [3.739, 10.142, 10.057], [8.348, 3.036, 8.325], [1.243, 9.675, 5.599], [7.731, 4.496, 10.245], [0.35, 5.995, 11.095], [0.204, 8.68, 6.375], [4.866, 8.152, 12.026], [6.657, 1.541, 13.115], [3.849, 6.605, 9.935], [0.501, 7.274, 10.09], [4.457, 6.346, 7.444], [7.756, 1.724, 11.925], [4.77, 6.577, 11.316], [7.862, 9.688, 6.544], [9.864, 2.401, 6.288], [0.833, 4.55, 10.479], [4.021, 10.445, 8.484], [7.293, 3.114, 5.876], [2.915, 6.08, 5.351], [0.854, 2.964, 9.981], [3.371, 5.82, 8.507], [4.822, 3.277, 6.795], [7.117, 3.914, 8.905], [9.962, 0.853, 13.142], [1.555, 5.878, 6.241], [7.868, 6.011, 10.707], [3.652, 4.265, 8.924], [3.831, 10.454, 5.364], [1.917, 5.953, 7.822], [3.85, 1.557, 8.574], [6.113, 4.17, 6.323], [2.414, 0.319, 10.842], [6.616, 9.209, 10.266], [9.247, 5.991, 11.597], [5.666, 2.772, 13.395], [1.891, 1.73, 6.217], [5.171, 9.845, 7.503], [2.019, 1.89, 10.472], [8.015, 0.734, 7.033], [0.844, 2.901, 6.721], [8.453, 7.922, 13.767], [9.223, 9.119, 5.866], [2.683, 10.059, 7.649], [0.941, 3.118, 8.335], [0.225, 8.819, 9.599], [7.85, 8.601, 9.352], [2.395, 0.167, 6.162], [1.164, 6.26, 12.454], [5.821, 0.028, 12.703], [8.362, 2.306, 6.854], [1.185, 9.845, 10.395], [4.749, 7.971, 5.445], [0.517, 7.113, 5.983], [4.431, 6.442, 5.83], [8.122, 7.015, 9.498], [0.293, 8.938, 7.982], [10.046, 2.298, 10.734], [5.069, 9.499, 5.904], [9.961, 9.036, 19.845], [6.349, 2.037, 21.576], [8.323, 0.041, 19.073], [3.665, 9.131, 23.856], [4.782, 7.382, 24.145], [6.147, 0.379, 25.617], [1.926, 7.622, 21.032], [3.663, 5.636, 23.857], [4.78, 0.381, 24.142], [10.018, 4.137, 17.705], [1.885, 6.785, 16.314], [7.446, 9.125, 25.246], [3.665, 2.133, 23.855], [10.192, 7.396, 22.119], [8.915, 5.628, 23.857], [6.191, 2.125, 23.659], [8.59, 0.375, 25.668], [9.727, 5.722, 20.134], [5.622, 5.506, 17.946], [2.197, 9.129, 25.25], [0.846, 5.787, 21.543], [3.341, 3.883, 25.669], [3.393, 1.042, 18.145], [5.053, 3.646, 22.01], [8.59, 3.874, 25.667], [4.78, 3.884, 24.143], [8.594, 7.377, 25.674], [7.442, 2.124, 25.243], [3.741, 0.606, 20.074], [7.337, 7.993, 20.414], [2.69, 2.435, 20.667], [2.194, 2.132, 25.245], [3.647, 7.274, 20.084], [0.898, 3.882, 25.619], [8.916, 9.125, 23.856], [0.642, 9.136, 21.519], [7.86, 3.201, 21.158], [10.034, 7.377, 24.148], [10.03, 3.876, 24.144], [0.945, 9.12, 23.666], [7.445, 5.626, 25.246], [10.196, 0.444, 22.021], [5.988, 9.044, 21.463], [3.346, 7.384, 25.676], [0.927, 1.999, 21.508], [7.534, 5.128, 18.787], [4.969, 0.366, 21.972], [4.221, 7.023, 17.875], [6.193, 9.123, 23.662], [6.153, 7.377, 25.619], [4.032, 3.944, 20.359], [2.015, 0.082, 21.014], [6.148, 3.88, 25.617], [2.194, 5.632, 25.249], [1.972, 5.594, 18.812], [0.941, 2.125, 23.661], [0.06, 3.868, 21.927], [8.945, 3.893, 19.767], [6.192, 5.627, 23.661], [4.502, 9.166, 19.99], [0.942, 5.626, 23.663], [2.736, 5.226, 21.182], [0.06, 2.541, 19.697], [3.34, 0.383, 25.667], [8.914, 2.124, 23.853], [6.46, 10.069, 18.245], [0.903, 7.376, 25.624], [0.899, 0.381, 25.618], [5.009, 5.712, 19.845], [8.41, 7.038, 19.129], [4.752, 7.538, 21.899], [10.03, 0.376, 24.144], [8.038, 3.985, 15.55], [3.677, 0.9, 15.398], [0.368, 8.972, 17.955], [10.042, 8.219, 13.724], [3.801, 2.344, 16.825], [9.436, 3.449, 13.034], [2.754, 8.614, 14.55], [4.338, 3.884, 18.066], [7.37, 0.284, 20.806], [0.112, 5.439, 15.119], [5.717, 2.264, 16.617], [0.342, 9.449, 16.081], [1.364, 7.093, 14.221], [3.44, 3.472, 15.255], [8.652, 8.786, 17.935], [5.295, 8.871, 15.647], [10.466, 0.405, 18.27], [8.041, 8.814, 15.066], [9.524, 10.479, 14.94], [6.882, 7.226, 17.507], [0.909, 5.554, 17.412], [0.179, 2.265, 17.701], [7.532, 1.212, 14.454], [8.137, 0.162, 16.587], [7.562, 8.518, 12.554], [2.03, 8.684, 18.529], [9.087, 4.772, 14.306], [10.253, 6.981, 17.84], [3.942, 7.262, 15.909], [1.82, 2.97, 17.248], [5.287, 5.644, 15.777], [9.93, 1.825, 15.969], [3.868, 10.162, 13.993], [4.576, 4.539, 14.135], [3.185, 6.103, 14.358], [5.178, 2.099, 19.961], [7.616, 2.127, 16.4], [8.377, 2.106, 18.376], [6.898, 9.002, 16.79]]}, "structure_after_r2SCAN": {"cell_angstrom": [10.5, 10.5, 31.0], "elements": "Si O O Si O O Si O O O O O O O O O O O Si Si O Si O O O O Si Si O O Si O O Si Si O Si O Si Si O O O O Si Si O O O O O O O Si Si O O O Si Si Si O O Si O O O Si O O O Si O Hf Hf O Hf O O O Hf O O Hf O O O O O O Hf Hf Hf O O O O Hf O Hf Hf O O Hf Hf O O Hf O Hf Hf O Hf O Hf O Hf O O O O O Hf O O Hf O O O Hf O O O O O O O O O O O Hf O Hf O O Ta O Ta O O O O O O O Zr O O O O O Zr O Ta Ta O O O O Ta O Zr O O O Zr Zr O O Zr O Ta", "tags": "110110010111001001101111011001000100010100000111100100100011011010001010111222122112212221121211222211121221122221121111221122121121211221221112111111111111111111111111111111111111111", "positions_angstrom": [[6.042, 9.131, 11.711], [4.18, 5.35, 12.164], [6.627, 9.704, 5.468], [9.105, 1.975, 11.987], [7.723, 6.352, 13.807], [6.718, 4.893, 7.662], [4.509, 2.993, 8.375], [5.871, 2.957, 9.24], [7.6, 8.615, 7.759], [2.67, 0.196, 12.363], [6.277, 6.344, 11.21], [9.126, 9.296, 9.902], [5.556, 5.339, 5.324], [1.045, 4.351, 5.985], [3.687, 10.134, 10.041], [8.348, 3.036, 8.325], [1.243, 9.675, 5.599], [7.708, 4.495, 10.244], [0.234, 5.949, 11.028], [0.204, 8.68, 6.375], [4.741, 8.142, 11.939], [6.404, 1.565, 12.887], [3.772, 6.651, 9.885], [0.338, 7.197, 9.984], [4.457, 6.346, 7.444], [7.508, 1.725, 11.689], [4.652, 6.569, 11.281], [7.862, 9.688, 6.544], [9.864, 2.401, 6.288], [0.675, 4.482, 10.46], [4.021, 10.445, 8.484], [7.293, 3.114, 5.876], [2.915, 6.08, 5.351], [0.74, 2.908, 9.952], [3.371, 5.82, 8.507], [4.822, 3.277, 6.795], [7.117, 3.914, 8.905], [9.669, 0.791, 12.94], [1.555, 5.878, 6.241], [7.759, 6.008, 10.726], [3.652, 4.265, 8.924], [3.831, 10.454, 5.364], [1.917, 5.953, 7.822], [3.85, 1.557, 8.574], [6.113, 4.17, 6.323], [2.326, 0.276, 10.802], [6.472, 9.242, 10.14], [9.145, 5.961, 11.621], [5.384, 2.764, 13.158], [1.891, 1.73, 6.217], [5.171, 9.845, 7.503], [1.903, 1.834, 10.426], [8.015, 0.734, 7.033], [0.844, 2.901, 6.721], [8.198, 7.899, 13.617], [9.223, 9.119, 5.866], [2.683, 10.059, 7.649], [0.941, 3.118, 8.335], [0.143, 8.772, 9.583], [7.77, 8.607, 9.353], [2.395, 0.167, 6.162], [1.12, 6.269, 12.304], [5.62, 0.038, 12.526], [8.362, 2.306, 6.854], [1.137, 9.746, 10.383], [4.749, 7.971, 5.445], [0.517, 7.113, 5.983], [4.431, 6.442, 5.83], [8.001, 7.023, 9.531], [0.293, 8.938, 7.982], [9.899, 2.215, 10.591], [5.069, 9.499, 5.904], [9.542, 8.979, 19.572], [5.902, 2.014, 21.303], [7.917, 0.04, 18.829], [3.197, 9.092, 23.568], [4.314, 7.343, 23.857], [5.679, 0.34, 25.33], [1.492, 7.583, 20.74], [3.195, 5.597, 23.569], [4.312, 0.342, 23.855], [9.648, 4.112, 17.483], [1.565, 6.776, 16.121], [6.978, 9.086, 24.958], [3.197, 2.094, 23.567], [9.746, 7.368, 21.83], [8.447, 5.589, 23.569], [5.723, 2.086, 23.371], [8.122, 0.336, 25.38], [9.379, 5.726, 19.843], [5.294, 5.468, 17.774], [1.729, 9.09, 24.962], [0.428, 5.771, 21.282], [2.873, 3.844, 25.381], [2.99, 1.014, 17.891], [4.597, 3.602, 21.735], [8.122, 3.835, 25.379], [4.312, 3.845, 23.855], [8.127, 7.338, 25.386], [6.974, 2.085, 24.956], [3.313, 0.566, 19.82], [6.927, 7.985, 20.139], [2.257, 2.394, 20.401], [1.726, 2.092, 24.957], [3.251, 7.225, 19.851], [0.43, 3.843, 25.331], [8.448, 9.086, 23.568], [0.213, 9.093, 21.252], [7.404, 3.187, 20.895], [9.566, 7.338, 23.86], [9.562, 3.837, 23.856], [0.477, 9.081, 23.378], [6.977, 5.587, 24.958], [9.744, 0.4, 21.72], [5.568, 9.026, 21.191], [2.878, 7.345, 25.388], [0.507, 1.942, 21.255], [7.189, 5.109, 18.566], [4.521, 0.338, 21.688], [3.883, 7.002, 17.687], [5.725, 9.084, 23.374], [5.685, 7.338, 25.331], [3.584, 3.91, 20.095], [1.578, 0.055, 20.761], [5.68, 3.841, 25.329], [1.726, 5.593, 24.961], [1.616, 5.53, 18.536], [0.473, 2.086, 23.373], [-0.426, 3.836, 21.604], [8.582, 3.878, 19.59], [5.724, 5.588, 23.373], [4.094, 9.136, 19.729], [0.475, 5.586, 23.375], [2.315, 5.212, 20.923], [-0.334, 2.502, 19.454], [2.872, 0.344, 25.38], [8.446, 2.085, 23.565], [6.057, 10.043, 17.998], [0.435, 7.337, 25.336], [0.431, 0.342, 25.331], [4.623, 5.656, 19.634], [8.054, 7.052, 18.89], [4.331, 7.508, 21.626], [9.562, 0.337, 23.856], [7.738, 4.006, 15.272], [3.468, 0.853, 15.26], [-0.003, 8.974, 17.705], [9.79, 8.091, 13.546], [3.442, 2.348, 16.628], [9.18, 3.402, 12.835], [2.489, 8.58, 14.399], [3.946, 3.865, 17.852], [6.932, 0.255, 20.541], [-0.198, 5.39, 14.914], [5.378, 2.407, 16.354], [0.005, 9.467, 15.842], [1.094, 7.115, 14.075], [3.044, 3.393, 15.02], [8.277, 8.795, 17.661], [5.009, 8.812, 15.348], [10.061, 0.394, 18.038], [7.767, 8.832, 14.871], [9.182, 10.553, 14.77], [6.531, 7.208, 17.284], [0.517, 5.547, 17.165], [-0.179, 2.259, 17.492], [7.264, 1.26, 14.232], [7.722, 0.205, 16.372], [7.409, 8.553, 12.364], [1.653, 8.7, 18.285], [8.791, 4.786, 14.04], [9.879, 6.993, 17.578], [3.644, 7.208, 15.73], [1.46, 2.931, 17.01], [4.983, 5.567, 15.629], [9.561, 1.845, 15.756], [3.721, 10.076, 13.925], [4.27, 4.473, 14.011], [2.911, 6.045, 14.226], [4.748, 2.063, 19.685], [7.266, 2.19, 16.188], [7.988, 2.106, 18.161], [6.566, 8.989, 16.567]]}, "run_times": ["melt and quench of 2 cells with the learned potential PET-MAD, 64 runs (183 atoms): 2,191 to 5,471 s each on 4 vCPUs (AMD EPYC, Intel Xeon).", "r²SCAN relaxation, 128 runs (183 atoms): 156 to 1,100 s each on 16 vCPUs (AMD EPYC, Intel Xeon).", "HSE06 single point, 4 runs (183 atoms): 549 to 808 s each on 16 vCPUs (AMD EPYC)."]}